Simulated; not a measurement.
{"formula": "ScMg3", "space_group": "P4/mmm", "property": "relaxed structure and formation energy", "method": {"name": "r²SCAN", "program": "dft", "known_error": "On alloys and other crystals with few anions or none in our tests, it missed measured formation enthalpies by 0.05 eV per atom and volumes by 1.5% on average. Its competing phases and elements may have used any of our builds. Put on one zero, their energies agreed within 0.13 meV per atom in nine of ten, but about one magnetic run in fifty ended in another state."}, "notes": ["A learned potential took the relaxation's first steps, and DFT finished it. No distortion of lower symmetry was looked for, except any that an order of spins or orbitals brings, so the crystal may be unstable against one.", "The hull is built from a list of measured and predicted phases of these elements, in the same method. Most of those were relaxed by a learned potential and then loosely by DFT, which in a few left the potential's cell as it was.", "In our tests the cohesive energies of 22 transition metals missed by 0.4 eV per atom on average, and a compound carries its elements' errors in proportion.", "The states at the Fermi level are averaged over about 0.1 eV.", "A label such as Mg1 counts that element's sites, in the structure's order.", "The formation energy is relative to hcp Sc (ferromagnetic in r²SCAN, unlike the real metal; the moments lower that metal by about 40 meV per Sc atom) and hcp Mg."], "caution": "Some of these results are doubtful; see the notes after them.", "structure": {"cell": {"a": 3.259, "c": 8.666}, "sites": [["Sc", "1a", 0, 0, 0], ["Mg", "1b", 0, 0, 0.5], ["Mg", "2h", 0.5, 0.5, 0.2562]], "relaxed_in": "r²SCAN", "before_relaxation": {"source": "a calculated one from the Alexandria database", "space_group": "P4/mmm", "cell": {"a": 3.278, "c": 8.601}, "sites": [["Sc", "1a", 0, 0, 0], ["Mg", "1b", 0, 0, 0.5], ["Mg", "2h", 0.5, 0.5, 0.2553]]}}, "values": {"formation_energy_eV_per_atom": -0.026, "energy_above_hull_meV_per_atom": 7, "cohesive_energy_eV_per_atom": 2.32, "band_gap_eV": 0.0, "states_at_fermi_level_per_eV_per_atom": 0.67, "unenhanced_sommerfeld_coefficient_mJ_per_K2_per_mol_of_atoms": 1.58, "density_g_per_cm3": 2.13, "volume_Å3_per_atom": 23.01, "magnetic_order": "ferromagnetic", "kind_of_order_is_decided_in_this_method": false, "net_moment_μB_per_formula_unit": 0.64, "dimensions_of_bonding": 3, "is_polar": false, "nearest_neighbours_Å": {"Mg–Mg": 3.13, "Sc–Mg": 3.2}, "neighbours": {"Sc": "8 Mg at 3.20 Å and 4 Sc at 3.26 Å [cuboctahedron]", "Mg1": "12 Mg (8 at 3.13 and 4 at 3.26 Å) [cuboctahedron]", "Mg2": "8 Mg (4 at 3.13 and 4 at 3.26 Å) and 4 Sc at 3.20 Å [cuboctahedron]"}, "lowest_mixture_of_other_formulas": [{"formula": "Sc3Mg5", "space_group": "Cmmm", "share_of_atoms": 0.5, "formation_energy_eV_per_atom": -0.033, "structure_is_from": "Alexandria"}, {"formula": "ScMg7", "space_group": "I4/mmm", "share_of_atoms": 0.5, "formation_energy_eV_per_atom": -0.017, "structure_is_from": "Alexandria"}], "energy_above_that_mixture_meV_per_atom": -1}, "notes_on_the_results": {"notes": ["The crystal lies 7 meV per atom above another structure of this formula, one from the Materials Project in space group P6_3/mmc. That structure has a formation energy of −0.033 eV per atom and 22.8 Å³ per atom, and is listed with 8 atoms in its primitive cell. On its own mesh of k-points, that structure's gap is zero in r²SCAN.", "The magnetic order is undecided, since the lowest states are too close to rank with confidence. DFT often gives a metal weak moments that the real one lacks, so this one's may not be real."]}, "run_times": {"relaxation_and_ground_state": ["The learned potential PET-MAD, first guess at the structure, which DFT may not use (4 atoms): 11 s on 4 vCPUs (Intel Xeon).", "r²SCAN single point, 10 runs: from 4 s (4 atoms, 324 k-points, light settings) to 11 s (8 atoms, 200 k-points, spin-polarised, light settings) on 4 vCPUs (Intel Xeon), summing to 74 s.", "r²SCAN single point, 2 runs (spin-polarised): 10 s (16 atoms, 96 k-points, light settings) and 14 s (8 atoms, 1,156 k-points) on 16 vCPUs (Intel Xeon).", "r²SCAN relaxation (4 atoms, 384 k-points, spin-polarised, 7 steps): 15 s on 4 vCPUs (Intel Xeon).", "r²SCAN relaxation, 3 runs (spin-polarised): from 19 s (4 atoms, 2,312 k-points, 6 steps) to 47 s (8 atoms, 1,156 k-points, 5 steps) on 16 vCPUs (Intel Xeon), summing to 86 s.", "r²SCAN single point with band energies (4 atoms, 2,312 k-points, bands at 234 k-points, spin-polarised): 13 s on 16 vCPUs (Intel Xeon).", "Together these used 39 vCPU-minutes."]}}